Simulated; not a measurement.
{"formula": "RbCdAuSe2", "space_group": "Cmme", "property": "effective masses", "method": {"name": "r²SCAN+rVV10 without spin–orbit coupling or phonons, as the bare bands' conductivity masses, averaged over each edge's carriers at 300 K", "program": "The DFT code and BoltzTraP2 26.3.1", "known_error": "In our tests against HSE06 with spin–orbit coupling, r²SCAN's mean masses were 8% off for the electrons of 12 semiconductors and 13% off for the holes of nine, which were mostly too light."}, "notes": ["A carrier's mass is the harmonic mean over directions.", "The distance to the next band is the least at one k-point, among the states within 0.1 eV of the edge.", "Spin–orbit coupling on its heavy atoms can change the masses markedly.", "Coordinates of k are in the reciprocal axes of the conventional cell.", "The remaining notes are on the crystal's structure and ground state.", "The gap in r²SCAN+rVV10 is typically 20 to 30% too narrow, by our tests."], "structure": {"cell": {"a": 6.567, "b": 14.188, "c": 6.124}, "sites": [["Rb", "4g", 0, 0.25, 0.2732], ["Cd", "4a", 0.25, 0, 0], ["Au", "4d", 0, 0, 0.5], ["Se", "8m", 0, 0.1196, 0.7842]], "relaxed_in": "r²SCAN+rVV10", "starting_structure": "a calculated one, made by putting other elements into a structure from the Materials Project or the Crystallography Open Database and relaxing it with the learned potential PET-OMat"}, "values": {"electron_mass_mₑ": 0.37, "electron_masses_by_direction_mₑ": {"along b": 0.21, "along a": 0.4, "along c": 1.2}, "electron_density_of_states_mass_mₑ": 0.53, "effective_density_of_conduction_states_at_300_K_per_cm3": 9.7e+18, "conduction_bottom_at": "Γ", "distance_to_the_next_conduction_band_eV": 0.34, "hole_mass_mₑ": 0.74, "hole_masses_by_direction_mₑ": {"along b": 0.44, "along c": 0.72, "along a": 2.8}, "hole_density_of_states_mass_mₑ": 1.2, "effective_density_of_valence_states_at_300_K_per_cm3": 3.2e+19, "valence_top_at": "zone-boundary point k = (0, 1, 0.5)", "distance_to_the_next_valence_band_eV": 0.13}, "ground_state": {"method": "r²SCAN+rVV10", "program": "dft", "energy_above_hull_meV_per_atom": 0, "magnetic_order": "none"}, "run_times": {"this_property": ["r²SCAN+rVV10 single point with band energies (10 atoms, 36 k-points, bands at 42 k-points): 21 s on 4 vCPUs (Intel Xeon).", "r²SCAN+rVV10 single point with band energies, 5 runs (10 atoms, 36 k-points): from 11 s (bands at 320 k-points) to 30 s (bands at 225 k-points) on 16 vCPUs, summing to 98 s.", "BoltzTraP2, band interpolation and Boltzmann transport (10 atoms, 5 bands, 708 irreducible k-points): 19 s on 4 vCPUs (AMD EPYC).", "Together these used 29 vCPU-minutes."]}}